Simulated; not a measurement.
{"formula": "CoPtGe", "space_group": "P2_1/m", "property": "magnetic moments under pressure", "method": {"name": "r²SCAN, from cells of slightly less and more volume with the shape and atoms relaxed, at 0 K", "program": "dft", "known_error": "In our tests of r²SCAN on three strongly magnetic metals, the net moment's fall with pressure was within 12% of the measured one in two of them, but three times too small in YFe₂, and in 29 crystals whose d ln m/d ln V was 1 or more, another meta-GGA found no magnetic order in half, and typically differed by a factor of two in the rest."}, "notes": ["The values leave out spin–orbit coupling.", "The remaining notes are on the crystal's structure and ground state.", "r²SCAN puts the magnetic metals Cr, Fe and Co too low in energy beside many of their compounds, so one that has been made can seem unstable, most of all where that element is among its competing phases.", "r²SCAN can give a metal moments that are too large, or that the real one lacks, and can choose the wrong order."], "caution": "Some of these results are doubtful; see the notes after them.", "structure": {"cell": {"a": 3.854, "b": 3.648, "c": 5.986, "beta": 99.98}, "sites": [["Co", "2e", 0.2282, 0.25, 0.4995], ["Pt", "2e", 0.8129, 0.25, 0.8403], ["Ge", "2e", 0.6615, 0.25, 0.2273]], "relaxed_in": "r²SCAN", "starting_structure": "a calculated one from the Alexandria database"}, "values": {"log_moment_slope_with_log_volume": 1.09, "hydrostatic_bulk_modulus_GPa": 175}, "ground_state": {"method": "r²SCAN", "program": "dft", "energy_above_hull_meV_per_atom": 117, "magnetic_order": "ferromagnetic", "kind_of_order_is_decided_in_this_method": false}, "notes_on_the_results": {"notes": ["With 2% less and more volume (steps of 0.02 in ln V), and the shape and atoms relaxed, in the same magnetic order, the pressure changes by +3.71 and −3.29 GPa, which is a bulk modulus of 175 GPa. Each 1% of volume changes a by 0.44%, b by 0.25% and c by 0.31%, and the angles too.", "The integral of the spin density's size, which is 0.60 μB per atom, changes by −2.14% when squeezed and by +2.20% when stretched, so d ln m/d ln V is 1.09. The net moment changes by −0.028 and +0.031 μB per formula unit.", "Its elastic constants didn't settle whether the structure is mechanically stable, and these results are for it with its symmetry kept.", "The remaining notes are on the crystal's structure and ground state.", "The magnetic order is undecided, since the lowest states are too close to rank with confidence."]}, "run_times": {"this_property": ["r²SCAN relaxation in a fixed cell, 7 runs (6 atoms, 1,040 k-points, spin-polarised): from 23 s (2 steps) to 42 s (4 steps) on 16 vCPUs, summing to 3.5 min."]}}